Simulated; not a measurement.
{"formula": "MgZnSn", "space_group": "P6_3mc", "property": "Mössbauer parameters", "of": {"nucleus": "119Sn"}, "method": {"name": "r²SCAN", "program": "dft", "known_error": "In our tests its isomer shifts missed 27 measured ones by 0.12 mm/s on average, and its splittings were typically a quarter off, and too large for tin(II)."}, "notes": ["The parameters are for atoms at rest. Velocities are for the γ ray of 23.87 keV. The splitting has the sign of eQVzz, for the excited level's tabulated quadrupole moment Q of −132 mb (Stone, IAEA, INDC(NDS)-0833, 2021).", "The isomer shift is against CaSnO₃ or SnO₂, from the density at the nucleus by a straight line that is fitted to the measured shifts of 27 sites. How well it ranks similar crystals hasn't been tested.", "Spin–orbit coupling is left out, which can move the gradients at and beside Sn. In our tests it moved some heavy elements' by next to nothing, and Bi's in Bi₂Se₃ by over half.", "The remaining notes are on the crystal's structure and ground state.", "r²SCAN puts grey tin, the reference for Sn, about 0.1 eV per atom too far below white tin, the metal (against the real difference in Mehl et al., arXiv:2010.07168). So a metal's formation energy can be about 0.1 eV too high for each Sn atom, as our fit to measured intermetallics also finds, with a wide scatter. That changes its energy above the hull only where elemental Sn is a competing phase."], "caution": "The crystal's structure or ground state is in some doubt; see the notes after the results.", "structure": {"cell": {"a": 4.465, "c": 7.341}, "sites": [["Mg", "2a", 0, 0, 0], ["Zn", "2b", "1/3", "2/3", 0.1531], ["Sn", "2b", "1/3", "2/3", 0.7715]], "relaxed_in": "r²SCAN", "starting_structure": "a guess, made by putting other elements into another crystal's structure, and relaxing or resizing it with learned potentials"}, "values": {"sites": {"Sn": {"isomer_shift_mm_per_s": 1.85, "quadrupole_splitting_mm_per_s": -0.35, "Vzz_1e21_V_per_m2": 4.2, "asymmetry": 0, "Vzz_axis": "along c (towards a neighbouring Zn)"}}}, "ground_state": {"method": "r²SCAN", "program": "dft", "energy_above_hull_meV_per_atom": 64, "magnetic_order": "none"}, "notes_on_the_results": {"notes": ["By Löwdin's projections, Sn's valence shell holds 1.74 s and 4.11 p electrons, of which the p orbital along the axis of Vzz holds 1.32 electrons, and the two across it 1.39 each on average. These counts move charge from anions to cations, so they compare only between sites with like neighbours, and to about 0.03 electron. In our tests an imbalance of under 0.2 electron followed the gradient poorly. In a few test crystals an s electron was worth about +3.6 mm/s of shift, and a p electron −0.4.", "The remaining notes are on the crystal's structure and ground state.", "Another structure of this formula, one from Alexandria in space group F-43m, lies 41 meV per atom below the crystal."]}, "run_times": {"this_property": ["r²SCAN single point with electric field gradients, 2 runs (6 atoms): 46 s (1,764 k-points) and 76 s (3,564 k-points) on 4 vCPUs (Intel Xeon).", "r²SCAN single point (6 atoms, 847 k-points): 15 s on 4 vCPUs (Intel Xeon).", "Together these used 9.1 vCPU-minutes."]}}